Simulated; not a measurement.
{"formula": "NiSe2", "space_group": "Pa-3", "property": "sound speeds, the Debye temperature, and rough estimates of the thermal conductivity", "method": {"name": "Christoffel's equation for sound, starting from the crystal as relaxed in optB88-vdW", "program": "VASP 6.6.1", "run_in": "optB88-vdW", "by_quantity": ["Debye temperature, longitudinal speed of sound, transverse speed of sound: optB88-vdW, from the elastic constants"], "in_general": "The elastic constants, from strained cells in the ground state's own method, give the speeds and the Debye temperature. Cahill's model gives the conductivity of a glass, and Slack's formula a rough one for the crystal, with no scattering calculated and the anharmonicity guessed from Poisson's ratio. In our test on 51 measured crystals, with r²SCAN's elastic constants, Slack's was typically off by a factor of 2.6, either way. The ground state's own program gives the stresses. Our own scripts fit the elastic constants to them, and apply the published formulas."}, "values": {"longitudinal_sound_speed_of_a_polycrystal_in_km/s": 4.56, "shear_sound_speed_of_a_polycrystal_in_km/s": 2.38, "Debye_mean_of_the_sound_speeds_in_km/s": 2.66, "highest_sound_speed_in_any_direction_in_km/s": 4.56, "lowest_sound_speed_in_any_direction_in_km/s": 2.38, "acoustic_impedance_of_a_polycrystal_in_MRayl": 31.0, "Debye_temperature_from_the_elastic_constants_in_K": 304, "least_lattice_thermal_conductivity_at_300_K_by_Cahill's_model_in_W/(m_K)": 0.71, "lattice_thermal_conductivity_at_300_K_by_Slack's_formula_in_W/(m_K)": null}, "structure": {"cell": {"a": 5.96}, "sites": [["Ni", "4a", 0, 0, 0], ["Se", "8c", 0.3754, 0.3754, 0.3754]], "relaxed_in": "optB88-vdW", "starting_structure": "a measured one from the Crystallography Open Database"}, "notes_on_the_results": {"notes": ["Sound, from the elastic constants by VASP's optB88-vdW: in a polycrystal 4.56 km/s lengthwise and 2.38 in shear, from a bulk modulus of 90.3 GPa, a shear modulus of 38.5 GPa and a density of 6.80 g/cm³. Its acoustic impedance is 31.0 MRayl.", "The three waves' speeds in km/s are 4.56, 2.38 and 2.38 along a. Over all directions they range from 2.38 to 4.56.", "Debye temperature: 304 K, from a mean speed of 2.66 km/s, which is over the single crystal's directions and weights the slowest waves most.", "Cahill's model gives 0.71 W/(m K) at 300 K for the conductivity that its lattice would have as a glass, which is roughly the least that it could have.", "In optB88-vdW it is a metal, whose electrons carry and scatter heat, so Slack's estimate is left out."]}, "run_times": {"this_calculation": ["The learned potential PET-OMat, finite-difference Hessian to precondition DFT's relaxation, 2 runs (12 atoms): 11 to 13 s each on 4 vCPUs (AMD EPYC).", "VASP, optB88-vdW relaxation in a fixed cell for the elastic constants, 2 runs (12 atoms, 10×10×10 k-mesh, 3 steps): 25 to 30 min each on 16 vCPUs (AMD EPYC).", "Together these used 15 vCPU-hours."]}}